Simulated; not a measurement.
{"formula": "FrCeCl5", "space_group": "Immm", "property": "refractive index and optical absorption", "method": {"name": "r²SCAN+U by independent particles, moved to HSE06's gap, without excitons, local fields, phonons or spin–orbit coupling", "program": "dft", "known_error": "In our tests on 54 crystals with direct gaps over 1.2 eV, it missed the refractive index measured below the gap by 3% on average, while Abbe numbers were about a quarter too high, and absorption near the edge was often only half the measured."}, "notes": ["r²SCAN+U misplaces the f levels of Ce, so the transitions from or to them are unreliable.", "The onsets share the error of HSE06's gap. In our three tests on gaps that end in an empty f level, HSE06 without spin–orbit coupling lay 0 to 1.1 eV above the measured optical gap.", "Coordinates of k are in the reciprocal axes of the conventional cell.", "The remaining notes are on the crystal's structure and ground state.", "Nearly all the compounds of Fr from which the hull is built are copies of like elements' compounds, so a missing competing phase is likelier than usual.", "In our tests on UO₂, CeO₂ and CeF₃, the gap in r²SCAN+U was about 1 to 3 eV too narrow (against the measured gaps in Chen and Kaltsoyannis, J. Phys. Chem. C 126, 11426, 2022; Lukens et al., Chemical Science, 2023; and Itoh et al., Journal of Luminescence, 2009).", "With spin–orbit coupling a gap in r²SCAN+U is usually too narrow, so it needn't be nearer the real one than the gap without."], "caution": "Some of these results are doubtful; see the notes after them.", "structure": {"cell": {"a": 5.56, "b": 7.722, "c": 11.437}, "sites": [["Fr", "2a", 0, 0, 0], ["Ce", "2c", 0.5, 0.5, 0], ["Cl", "2d", 0.5, 0, 0.5], ["Cl", "8l", 0, 0.2435, 0.3464]], "relaxed_in": "r²SCAN+U (U = 1 eV on Ce)", "starting_structure": "a guess, made by putting other elements into another crystal's structure, with its cell estimated from like compounds, by learned potentials and a fit to DFT's volumes"}, "values": {"refractive_index_at_long_wavelengths": 1.79, "electronic_permittivity": 3.2, "refractive_index_at_589_nm": 1.87, "refractive_index_at_589_nm_by_polarisation": {"along a": 1.76, "along b": 1.94, "along c": 1.89}, "birefringence_at_long_wavelengths": 0.136, "birefringence_at_589_nm": 0.172, "abbe_number": 11, "onset_of_direct_absorption_at_1_per_μm_eV": 2.98, "onset_above_band_gap_eV": 0.03, "onset_of_direct_absorption_at_10_per_μm_eV": 3.26, "direct_absorption_at_589_nm_per_μm": 0, "efficiency_of_an_ideal_solar_cell_0.5_μm_thick_by_direct_absorption_percent": 4.8}, "ground_state": {"method": "r²SCAN+U", "program": "dft", "energy_above_hull_meV_per_atom": 41, "magnetic_order": "none"}, "notes_on_the_results": {"notes": ["Every transition is moved up by 1.14 eV, which makes the least direct gap 2.95 eV, as in HSE06. That is also its band gap.", "The transition across r²SCAN+U's least direct gap, at the zone-boundary point k = (0.5, 0, 0.5), is weak: its Kane energy 2|p|²/m is 0.01 eV, as a mean over polarisations (0.00 along a, 0.03 along b and 0.00 along c). That is summed over the 2 transitions within about 0.03 eV of the lowest. No transition at that point up to 3.0 eV higher has a mean Kane energy of 1 eV.", "The polarisations' onsets lie close together: their spread, from where one reaches 1 per μm to where all do, is 0.05 eV.", "Up to 10 eV, the mean ε₂, smoothed by 0.1 eV, has peaks of 2.5 at 3.5 eV, 2.3 at 5.1 eV and 3.1 at 7.6 eV.", "Sunlight (AM1.5G) offers 2.2 mA/cm² above the band gap of 2.95 eV, of which a film 500 nm thick on a mirror, with no reflection at its front, absorbs 2.0. With only the radiative loss of a perfect absorber with that gap, a film's efficiency would be 4.8%.", "Spin–orbit coupling, which is left out, narrows the least direct gap by 0.16 eV, and may move the onsets by as much.", "The remaining notes are on the crystal's structure and ground state.", "The crystal's relaxation began in space group C2/c with 14 atoms in the primitive cell, and ended within 0.03 Å of the higher symmetry of space group Immm."]}, "run_times": {"this_property": ["HSE06 single point with band energies (7 atoms, 45 k-points, bands at 6 k-points): 2.9 min on 16 vCPUs (Intel Xeon).", "r²SCAN+U single point with independent-particle optics, 2 runs (7 atoms, 160 k-points): 34 s (1 k-point for the optics, 27 empty bands) and 6.7 min (55 empty bands, k·p interpolation between the k-points) on 4 vCPUs (Intel Xeon).", "Together these used 75 vCPU-minutes."]}}